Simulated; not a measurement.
{"formula": "Zn4TeSe3", "space_group": "R3m", "property": "Bader charges", "method": {"name": "r²SCAN+rVV10, with Bader's analysis of the density", "program": "our DFT code", "known_error": "In our tests on over 100 crystals, our DFT code's and VASP's mean charges of an element differed by 0.01 e in the median, and by about 0.3 e at most, in perchlorates, where our DFT code's match a calculation with all the electrons."}, "notes": ["Sites are numbered by element in the order of the structure's list, and are given only where an element's atoms differ by 0.05 e or more.", "A Bader charge is not an oxidation state: in a salt it's usually smaller, and in an alloy it also counts how the atoms share the space.", "Our own script averages the atoms' charges, and gives any maximum of the density on a bond between two like atoms of a non-metal or metalloid to those atoms.", "The values leave out spin–orbit coupling.", "The remaining notes are on the crystal's structure and ground state.", "Without spin–orbit coupling, a narrow gap in r²SCAN+rVV10 of a compound of Sb, Te, Hg or Tl can be too wide as well as too narrow.", "With spin–orbit coupling a gap in r²SCAN+rVV10 is usually too narrow, so it needn't be nearer the real one than the gap without."], "values": {"mean_charges_e": {"Zn": 0.77, "Te": -0.59, "Se": -0.83}, "charges_of_unlike_sites_e": {"Zn1": 0.63, "Zn2": 0.78, "Zn3": 0.83, "Zn4": 0.83}, "mean_basin_volumes_Å3": {"Zn": 15.1, "Te": 36.4, "Se": 31.2}}, "structure": {"cell": {"a": 4.069, "c": 39.845}, "sites": [["Zn", "3a", 0, 0, 0], ["Zn", "3a", 0, 0, 0.2418], ["Zn", "3a", 0, 0, 0.4942], ["Zn", "3a", 0, 0, 0.7469], ["Te", "3a", 0, 0, 0.3076], ["Se", "3a", 0, 0, 0.061], ["Se", "3a", 0, 0, 0.5556], ["Se", "3a", 0, 0, 0.8083]], "relaxed_in": "r²SCAN+rVV10", "starting_structure": "a calculated one from the Alexandria database"}, "ground_state": {"method": "r²SCAN+rVV10", "program": "our DFT code", "energy_above_hull_meV_per_atom": 23, "magnetic_order": "none"}, "run_times": {"this_property": ["Our DFT code, r²SCAN+rVV10 single point with Bader charges (8 atoms, 256 k-points): 26 s on 4 vCPUs (AMD EPYC)."]}}